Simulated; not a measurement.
{"formula": "K4BaH6", "space_group": "Cmcm", "property": "spin–orbit splittings at the band edges", "method": {"name": "r²SCAN with spin–orbit coupling", "program": "dft", "known_error": "In our tests on 11 semiconductors with no atom heavier than tellurium, r²SCAN's split-off energies were typically 5% under the measured ones (in Carrier and Wei, arXiv:cond-mat/0403409), while its gaps are usually too narrow, and its spin splittings have had only one test against measurement (Sakano et al., arXiv:1205.3005)."}, "notes": ["The bands, and so the gap, were made self-consistent with spin–orbit coupling, with no atom moved.", "The crystal has an inversion, which with time reversal keeps every level twofold, so no band's spins are split.", "Coordinates of k are in the reciprocal axes of the conventional cell.", "The remaining notes are on the crystal's structure and ground state.", "The gap in r²SCAN is typically 20 to 30% too narrow, by our tests."], "values": {"r²SCAN_gap_without_the_coupling_eV": 3.23, "r²SCAN_gap_with_the_coupling_eV": 3.22, "valence_top_at": "zone-boundary point k = (0, 1, 0)", "conduction_bottom_at": "Γ", "valence_spin_splitting_meV": 0, "valence_spin_splitting_coefficient_α_eV_Å": 0, "conduction_spin_splitting_meV": 0, "conduction_spin_splitting_coefficient_α_eV_Å": 0}, "structure": {"cell": {"a": 3.921, "b": 13.146, "c": 18.858}, "sites": [["K", "8f", 0, 0.0903, 0.1365], ["K", "8f", 0, 0.361, 0.0442], ["Ba", "4c", 0, 0.8336, 0.25], ["H", "4a", 0, 0, 0], ["H", "4c", 0, 0.2022, 0.25], ["H", "8f", 0, 0.2672, 0.5987], ["H", "8f", 0, 0.4376, 0.1732]], "relaxed_in": "r²SCAN", "starting_structure": "a calculated one from the Alexandria database"}, "ground_state": {"method": "r²SCAN", "program": "dft", "energy_above_hull_meV_per_atom": 40, "magnetic_order": "none"}, "notes_on_the_results": {"notes": ["Without the coupling, neither edge is a threefold level that lies clear of the other bands, so no split-off energy is given."]}, "run_times": {"this_property": ["r²SCAN+SOC single point with band energies (22 atoms, 24 k-points, with a search for the band edges over many further k-points): 15 s on 16 vCPUs (Intel Xeon)."]}}